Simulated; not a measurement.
{"formula": "Cs3ScTa2O8", "space_group": "P-3m1", "property": "spin–orbit splittings at the band edges", "method": {"name": "r²SCAN with spin–orbit coupling", "program": "dft", "known_error": "In our tests on 11 semiconductors with no atom heavier than tellurium, r²SCAN's split-off energies were typically 5% under the measured ones (in Carrier and Wei, arXiv:cond-mat/0403409), while its gaps are usually too narrow, and its spin splittings have had only one test against measurement (Sakano et al., arXiv:1205.3005)."}, "notes": ["The bands, and so the gap, were made self-consistent with spin–orbit coupling, with no atom moved.", "The crystal has an inversion, which with time reversal keeps every level twofold, so no band's spins are split.", "Coordinates of k are in the reciprocal axes of the conventional cell.", "The remaining notes are on the crystal's structure and ground state.", "In a wide-gap oxide of Ti, V, Nb, Ta, Mo or W, the gap in r²SCAN is typically 0 to 15% below the measured edge of absorption, by our tests."], "values": {"r²SCAN_gap_without_the_coupling_eV": 4.91, "r²SCAN_gap_with_the_coupling_eV": 4.87, "valence_top_at": "near k = (0.33, 0, 0.17)", "conduction_bottom_at": "Γ", "valence_spin_splitting_meV": 0, "valence_spin_splitting_coefficient_α_eV_Å": 0, "conduction_spin_splitting_meV": 0, "conduction_spin_splitting_coefficient_α_eV_Å": 0}, "structure": {"cell": {"a": 6.128, "c": 8.407}, "sites": [["Cs", "1a", 0, 0, 0], ["Cs", "2d", "1/3", "2/3", 0.2634], ["Sc", "1b", 0, 0, 0.5], ["Ta", "2d", "1/3", "2/3", 0.7101], ["O", "2d", "1/3", "2/3", 0.9251], ["O", "6i", 0.1653, 0.8347, 0.6436]], "relaxed_in": "r²SCAN", "starting_structure": "a guess, made by putting other elements into a known structure and scaling its cell"}, "ground_state": {"method": "r²SCAN", "program": "dft", "energy_above_hull_meV_per_atom": 59, "magnetic_order": "none"}, "notes_on_the_results": {"notes": ["Without the coupling, neither edge is a threefold level that lies clear of the other bands, so no split-off energy is given."]}, "run_times": {"this_property": ["r²SCAN+SOC single point with band energies (14 atoms, 36 k-points, with a search for the band edges over many further k-points): 17 s on 16 vCPUs (Intel Xeon)."]}}